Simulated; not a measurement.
{"formula": "Ce3ON2", "space_group": "Immm", "property": "orbital make-up of the electronic states", "method": {"name": "r²SCAN, with Löwdin's projections of the states", "program": "our DFT code", "known_error": "In our tests on 61 crystals, our DFT code and VASP agreed within 0.05 eV on a centre and 1 point on a share nine times in ten, but another choice of orbitals often changes a share by 10 to 60% of itself, and typically moves a centre by 0.1 eV, or by 0.3 for an early metal's d and 0.7 for a metal's p."}, "notes": ["Our DFT code projects the states on free atoms' orbitals, made orthogonal by Löwdin's method, and our own script averages over energy, so counts and shares are approximate.", "A shell's centre is the mean energy of the middle 80% of its filled states, over all its element's atoms, and its marks are the means around their 10% and 90% points. Its count includes its share of the bonds, so a formally empty shell has one too.", "What a shell has below the lowest energy that is counted, as in the 2s bands of N, O and F, is left out, so its count can be short.", "Energies are from the Fermi level, and states are counted down to −12 eV. A shell may have gaps between its marks, so its centre is a mean and needn't be a level. Weight in a distant band can pull a mark far out, and the centre too.", "Densities of states are of both spins, and are converged to about 5%, except beside narrow peaks and in dips. Those at the Fermi level are averaged over about 0.1 eV, so beside a steep edge they take in its tail.", "The rest of the states lies in shells that aren't named, such as most elements' outer s, or in no orbital, as between the atoms. Most metals' empty p shells aren't projected on, so their neighbours' counts and shares take in part of that weight.", "The d shell of Ce is wide enough to take in part of the neighbours' states, so its weight in the filled states and at the Fermi level can be too high.", "These states are calculated without spin–orbit coupling, which would split Ce 4f.", "The remaining notes are on the crystal's structure and ground state.", "r²SCAN leaves the 4f electron of trivalent Ce at the Fermi level, which can make an insulator a metal. A partly filled 4f shell has several states in r²SCAN, and a calculation can end in one that is up to 0.1 eV per atom above the lowest.", "r²SCAN can give a metal moments that are too large, or that the real one lacks, and can choose the wrong order."], "structure": {"cell": {"a": 3.584, "b": 5.059, "c": 10.753}, "sites": [["Ce", "2a", 0, 0, 0], ["Ce", "4i", 0, 0, 0.3306], ["O", "2d", 0.5, 0, 0.5], ["N", "4j", 0.5, 0, 0.1682]], "relaxed_in": "r²SCAN", "starting_structure": "a calculated one from the Alexandria database"}, "values": {"filled_shells": {"Ce 5d": {"electrons_per_atom": 1.6, "centre_eV": -2.92, "lower_mark_eV": -5.4, "upper_mark_eV": -0.4}, "Ce 4f": {"electrons_per_atom": 1.1, "centre_eV": -0.8, "lower_mark_eV": -3.4, "upper_mark_eV": -0.1}, "O 2p": {"electrons_per_atom": 4.7, "centre_eV": -5.2, "lower_mark_eV": -5.7, "upper_mark_eV": -4.1}, "N 2p": {"electrons_per_atom": 3.9, "centre_eV": -3.11, "lower_mark_eV": -4.0, "upper_mark_eV": -2.3}}, "states_at_the_fermi_level_per_eV_per_atom": 0.45, "mean_states_per_eV_per_atom_in_ranges_from_the_fermi_level": {"−1.5 to 0 eV": 0.44, "−0.3 to 0 eV": 0.77, "0 to 0.3 eV": 0.7, "0 to 1.5 eV": 3.17}, "shares_at_the_fermi_level_percent": {"Ce 4f": 68, "Ce 5d": 29, "N 2p": 2, "O 2p": 1, "the rest": 1}, "states_at_the_fermi_level_per_eV_per_atom_of_its_element": {"Ce 5d": 0.27, "Ce 4f": 0.61, "O 2p": 0.014, "N 2p": 0.024}}, "ground_state": {"method": "r²SCAN", "program": "our DFT code", "energy_above_hull_meV_per_atom": 0, "magnetic_order": "antiferromagnetic"}, "notes_on_the_results": {"notes": ["Within 1.5 eV of the Fermi level the density of states, per eV and atom and averaged over about 0.1 eV, is highest (7.04) at +1.10 eV. Within 1.5 eV of the Fermi level it is lowest (0.047) at the lower end of that range."]}, "run_times": {"this_property": ["Our DFT code, r²SCAN single point with density of states (12 atoms, 384 k-points, 1,960-point k-mesh for the density of states, spin-polarised): 2.1 min on 16 vCPUs (Intel Xeon)."]}}